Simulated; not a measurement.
{"formula": "Ba8P3NI4", "space_group": "R-3m", "property": "relaxed structure and formation energy", "method": {"name": "r²SCAN+rVV10", "program": "dft"}, "notes": ["A learned potential took the relaxation's first steps, and DFT finished it. No distortion of lower symmetry was looked for, except any that an order of spins or orbitals brings, so the crystal may be unstable against one.", "The values with spin–orbit coupling rest on a further run, with no atom moved. All the others leave it out.", "The hull is built from a list of measured and predicted phases of these elements, in the same method. Most of those were relaxed by a learned potential and then loosely by DFT, which in a few left the potential's cell as it was.", "A label such as Ba1 counts that element's sites, in the structure's order.", "Our list of phases has no other structure of this formula, so none was compared.", "The gap in r²SCAN+rVV10 is typically 20 to 30% too narrow, by our tests."], "caution": "Some of these results are doubtful; see the notes after them.", "structure": {"cell": {"a": 9.181, "c": 24.855}, "sites": [["Ba", "6c", 0, 0, 0.2341], ["Ba", "18h", 0.1551, 0.8449, 0.5634], ["P", "9d", 0.5, 0, 0.5], ["N", "3b", 0, 0, 0.5], ["I", "3a", 0, 0, 0], ["I", "9e", 0.5, 0, 0]], "relaxed_in": "r²SCAN+rVV10", "before_relaxation": {"source": "a calculated one from the Alexandria database", "space_group": "R-3m", "cell": {"a": 9.291, "c": 25.272}, "sites": [["Ba", "6c", 0, 0, 0.2335], ["Ba", "18h", 0.1562, 0.8438, 0.5628], ["P", "9d", 0.5, 0, 0.5], ["N", "3b", 0, 0, 0.5], ["I", "3a", 0, 0, 0], ["I", "9e", 0.5, 0, 0]]}}, "values": {"formation_energy_eV_per_atom": -1.579, "energy_above_hull_meV_per_atom": 32, "cohesive_energy_eV_per_atom": 4.02, "band_gap_eV": 1.28, "density_g_per_cm3": 4.7, "volume_Å3_per_atom": 37.8, "magnetic_order": "none", "formation_energy_with_spin_orbit_eV_per_atom": -1.573, "band_gap_with_spin_orbit_eV": 1.25, "dimensions_of_bonding": 3, "is_polar": false, "nearest_neighbours_Å": {"Ba–N": 2.93, "Ba–P": 3.14, "Ba–I": 3.62}, "neighbours": {"Ba1": "3 P at 3.14 Å and 3 I at 3.62 Å [BaP₃I₃ octahedron, angles 79 to 94°]", "Ba2": "1 N at 2.93 Å, 2 P at 3.17 Å and 3 I (2 at 3.63 and 1 at 3.82 Å) [BaNP₂I₃ octahedron, angles 76 to 98°]", "P": "6 Ba (2 at 3.14 and 4 at 3.17 Å)", "N": "6 Ba at 2.93 Å", "I1": "6 Ba at 3.82 Å", "I2": "6 Ba (2 at 3.62 and 4 at 3.63 Å)"}, "lowest_mixture_of_other_formulas": [{"formula": "Ba2PI", "space_group": "R-3m", "share_of_atoms": 0.75, "formation_energy_eV_per_atom": -1.711, "structure_is_by_analogy": true}, {"formula": "Ba2NI", "space_group": "R-3m", "share_of_atoms": 0.25, "formation_energy_eV_per_atom": -1.312, "structure_is_by_analogy": true}], "energy_above_that_mixture_meV_per_atom": 32}, "notes_on_the_results": {"notes": ["Through its 3 P and 3 I, Ba1 shares edges with 12 Ba, and corners with 6 Ba (Ba–P/I–Ba 180°). Through its 2 P, 1 N and 3 I, Ba2 shares edges with 12 Ba, and corners with 6 Ba (Ba–N/P/I–Ba 180°).", "The formation energy is relative to bcc Ba, black P (measured enthalpies usually start from red P or else from white P, which lies higher), N₂ molecules and solid I₂.", "No moments survive from a start with parallel spins.", "Whether the band gap is direct is left open, since the calculated cell is nearly 4 copies of a smaller one, whose bands it folds together."], "on_the_method": {"known_error": "On compounds with a large volume per atom in our tests, it missed measured formation enthalpies by 0.06 eV per atom and volumes by 1.7% on average. Its competing phases and elements may have used any of our builds. Put on one zero, their energies agreed within 0.13 meV per atom in nine of ten, but about one magnetic run in fifty ended in another state."}}, "run_times": {"relaxation_and_ground_state": ["The learned potential PET-MAD, first guess at the structure, which DFT may not use (16 atoms): 16 s on 4 vCPUs (Intel Xeon).", "r²SCAN+rVV10 single point, 2 runs (16 atoms, 16 k-points): 14 s and 23 s (spin-polarised) on 4 vCPUs (Intel Xeon).", "r²SCAN+rVV10 relaxation, 2 runs (16 atoms): 10 s (16 k-points, 5 steps) and 10 s (4×4×4 k-mesh, 2 steps) on 16 vCPUs (Intel Xeon).", "r²SCAN+rVV10 single point with band energies (16 atoms, 16 k-points, bands at 26 k-points): 17 s on 16 vCPUs (Intel Xeon).", "r²SCAN+rVV10 single point with band energies (16 atoms, 16 k-points, bands at 3 k-points): 14 s on 4 vCPUs (Intel Xeon).", "r²SCAN+rVV10+SOC single point with band energies (16 atoms, 16 k-points, bands at 8 k-points): 14 s on 16 vCPUs (Intel Xeon).", "Together these used 18 vCPU-minutes."]}}